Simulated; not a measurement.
{"property": "core-level binding energies and their shifts (XPS)", "surface": "bare GaN(10-10)", "species": "SiH2Cl2 (dichlorosilane), after a reaction on the surface. It is split into ClH2Si (bonded to the surface's Ga and N) and Cl (bonded to the surface's Ga). Within the adsorbate 1 Si–Cl bond opened.", "structure_from": "r²SCAN+rVV10 in our DFT code relaxed it, after a search with a learned potential. That search was for the whole adsorbate and met this product on the way, so other products may lie lower, and the barrier to it wasn't calculated. In that functional it lies at -3.29 eV from the clean slab and the free adsorbate.", "series": ["Core levels of the products of the adsorption of the chlorosilanes on bare GaN(10-10), changing the number of Cl", "Core levels of the products of the adsorption of the disubstituted silanes, SiH2X2, on bare GaN(10-10), changing the group X", "Core levels of the products of the adsorption of SiH2Cl2 on the bare nonpolar faces of hexagonal semiconductors, changing the compound", "Core levels of the products of the adsorption of SiH2Cl2 on GaN(10-10), changing how the surface is ended"], "slab": "The slab was cut from the bulk crystal, with 4 bilayers and a bare, relaxed back. The lowest 2 are held. Here its cell has 48 Ga, 48 N, Si, 2 H and 2 Cl in all, on 0.99 nm², which makes 1.01 of the added species per nm².", "definition": "A binding energy is the energy that takes one electron out of that atom's core shell, with the other electrons relaxed and the nuclei held, as in the main line of an X-ray photoelectron spectrum (XPS). It counts from the clean face's vacuum level, with the substrate's own lines held where they are on the clean face, as spectra are aligned in practice. A measured spectrum counts from the sample's Fermi level, and so lies several eV lower, so it's the distances between the lines here, the substrate's included, that compare with one. A shift is this line less the other, so that a positive one is a higher binding energy. Its initial-state part is the change in the depth of the shell's Kohn–Sham level without a hole, and its final-state part is the rest, which is negative where the hole is better screened. Satellites, multiplets and vibrations are left out.", "method": "Plane-wave PAW DFT in VASP 6.6.1, in r²SCAN, HSE06 and PBEsol, all on that one structure, with a cutoff of 450 eV, real-space projectors, Gaussian smearing of 0.05 eV, the Γ point, and the Coulomb kernel cut off across the vacuum. The PAW files are Ga_d, N_GW, Si_GW, H and Cl_GW. Each energy is the difference of two self-consistent total energies, with and without the hole (ΔSCF). The hole is spherical and has no spin, and the rest of the core is frozen. The runs have no spin. The electron leaves the slab. Our own classical correction turns the thin slab, with a hole in every cell, into a thick solid with one hole. It treats the hole as a charge in a layered dielectric (after Komsa and Pasquarello, Phys. Rev. Lett. 110, 095505, 2013), whose permittivity is the slab's own answer to a field in r²SCAN. With a hole the bands' fillings are held, with few or no empty bands, so VASP's warnings of too few bands and of their order are expected. The energy is minimised until a step gains under 3 meV, or for at most 16 steps (twice, if those still gain over 30), in PBEsol from the ground state's orbitals, and then in each other functional from the last one's. That aims at the state which grows out of the ground state, though where the hole pulls an empty level down, electrons can drift into it. Charges are Bader's, from critic2, and count the hole's own. They're only a rough guide to a shift, since a hole makes its atom's basin swell, and the border between two atoms of one element moves easily. So a species' gain of Bader electrons overstates what the hole draws from the slab, most of all where its atom is bonded to the surface. A bond here is a distance within about 0.4 Å of the sum of two covalent radii. For H that is 0.3 Å, so a line's fragment may be named without an H that bridges to the surface.", "scale": "The calculation gives only differences, so each functional is made to match one measured line of each element, which no shift depends on: Si 2p3/2 at 107.1 eV in SiH4 gas (our estimate from the 107.3 eV that Ozaki et al., 2016 give for Si 2p, which we take for the doublet's centre); Cl 2p3/2 at 207.39 eV in HCl gas (as given by Beach, 1985); Ga 2p3/2 at 1116.4 eV from the Fermi level in gallium (as given by the X-Ray Data Booklet), with HSE06 made to match r²SCAN on GaMe3 gas instead; N 1s at 405.52 eV in NH3 gas (as given by Jana and Herbert, 2023). ", "known_errors": "Our lab check was on OH, water and small molecules on oxides, half of them on TiO₂. r²SCAN missed 14 measured shifts between two lines of one element in one sample by 0.30 eV on average, or 11% of their mean size (HSE06 by 0.31 eV and PBEsol by 0.29 eV), and by 1.1 at most, and had the right sign in 14 of the 14 of 0.2 eV or more. It missed 4 distances between lines of unlike elements by 0.34 eV on average, or 0.16% (HSE06 by 0.26 eV and PBEsol by 0.53 eV), and by 0.5 at most. That met our own marks. It had no case like this one, with such a species on this sort of substrate, so these values' errors may be larger. The scale of Ga is set in a metallic crystal, and carries over to other materials less well. On such scales r²SCAN's binding energies of gases were off from measurements by -0.1 to +0.1 eV for Sn, -1.2 to -0.3 eV for Ti, -1.1 to -0.3 eV for Cr, +0.3 to +0.4 eV for Fe and +0.2 to +0.9 eV for Co (at most 0.3%), and no other element was tested. A distance between such a line and another element's has that error too, and shifts between like compounds should be surer. On the molecules by which we chose the PAW files, r²SCAN's shifts differed on average from those of all-electron PySCF, whose whole core relaxes, by 0.18 eV for Si (7%; 6 molecules; 0.11 eV in the final-state part alone), 0.09 eV for Cl (3%; 7 molecules; 0.03 eV in the final-state part alone), 0.04 eV for Ga (2%; 4 molecules; 0.29 eV in the final-state part alone) and 0.04 eV for N (1%; 8 molecules; 0.02 eV in the final-state part alone). In tests on a few insulators and semiconductors, a line moved by 0.03 eV on average and 0.16 at most with the holes twice as far apart, at the same coverage (21 holes, in PBEsol); by 0.03 eV on average and 0.10 at most with a thicker slab (9 holes, in PBEsol); by 0.01 eV on average and 0.08 at most with a finer k-mesh (15 holes, in PBEsol); by 0.03 eV on average and 0.13 at most with a cutoff of 600 eV and exact projectors (9 holes, in r²SCAN). Between our thin slabs of one compound, the distance of the substrate's own lines from each other varies by up to about 0.4 eV (0.7 in SrTiO₃). No shift of a surface species from a free molecule was checked against measurements, and such a one also has the error of the face's vacuum level. The lines are for this coverage, and include the field of the species in the other cells. In three PBEsol tests outside metals, a quarter of the coverage moved a line by 0.14 to 0.37 eV, or 14 to 27% of the species' change to the vacuum level. A line also depends on its structure: bonds 0.02 Å shorter moved one molecule's Hf 4f by 0.22 eV.", "substrate": {"about": "Its own lines are of a hole on one atom near the clean slab's middle, which is only 5 Å under its outermost atoms, moved by their initial-state shifts to the mean of that element's atoms there.", "binding_energy_eV": {"Ga 2p3/2": {"r²SCAN": 1121.56, "HSE06": 1121.52, "PBEsol": 1121.49}, "N 1s": {"r²SCAN": 401.79, "HSE06": 401.79, "PBEsol": 402.08}}, "electronic_permittivity_in_the_slab's_middle_in_r²SCAN": 5.9, "change_of_the_vacuum_level_from_the_clean_face's_in_r²SCAN_eV": 0.16}, "lines": [{"line": "Si 2p3/2", "atom": "Si1", "which_is": "Si in ClH2Si, bonded to 2 H and Cl, and to N of the surface", "atoms_like_it_with_itself": 1, "bond_lengths_ang": {"H": [1.47, 1.47], "Cl": [2.21], "surface N": [1.74]}, "height_over_the_clean_face's_outermost_heavy_atom_ang": 1.8, "binding_energy_eV": {"r²SCAN": 106.8, "HSE06": 106.83, "PBEsol": 106.71}, "shifts": [{"from": "free SiH2Cl2's Si bonded to 2 H and 2 Cl", "eV": {"r²SCAN": -2.05, "HSE06": -2.05, "PBEsol": -2.03}, "initial-state_part_in_r²SCAN_eV": -0.39, "final-state_part_in_r²SCAN_eV": -1.66}], "in_r²SCAN": {"bader_charge_without_and_with_the_hole_e": [2.74, 2.04], "species'_gain_of_bader_electrons_with_the_hole": 0.45, "correction_for_the_hole's_images_already_included_eV": 3.42}}, {"line": "Cl 2p3/2", "atom": "Cl2", "which_is": "Cl in ClH2Si, bonded to Si, and to Ga of the surface", "atoms_like_it_with_itself": 1, "bond_lengths_ang": {"Si": [2.21], "surface Ga": [2.39]}, "height_over_the_clean_face's_outermost_heavy_atom_ang": 2.1, "binding_energy_eV": {"r²SCAN": 205.13, "HSE06": 205.08, "PBEsol": 205.1}, "shifts": [{"from": "free SiH2Cl2's Cl bonded to Si", "eV": {"r²SCAN": -1.33, "HSE06": -1.35, "PBEsol": -1.36}, "initial-state_part_in_r²SCAN_eV": 0.58, "final-state_part_in_r²SCAN_eV": -1.91}], "in_r²SCAN": {"bader_charge_without_and_with_the_hole_e": [-0.71, 0.0], "species'_gain_of_bader_electrons_with_the_hole": 0.22, "correction_for_the_hole's_images_already_included_eV": 3.45}}, {"line": "Cl 2p3/2", "atom": "Cl3", "which_is": "Cl, bonded to Ga of the surface", "atoms_like_it_with_itself": 1, "bond_lengths_ang": {"surface Ga": [2.2]}, "height_over_the_clean_face's_outermost_heavy_atom_ang": 2.1, "binding_energy_eV": {"r²SCAN": 203.74, "HSE06": 203.69, "PBEsol": 203.81}, "shifts": [{"from": "free SiH2Cl2's Cl bonded to Si", "eV": {"r²SCAN": -2.72, "HSE06": -2.75, "PBEsol": -2.65}, "initial-state_part_in_r²SCAN_eV": -0.8, "final-state_part_in_r²SCAN_eV": -1.92}], "in_r²SCAN": {"bader_charge_without_and_with_the_hole_e": [-0.63, 0.07], "species'_gain_of_bader_electrons_with_the_hole": 0.26, "correction_for_the_hole's_images_already_included_eV": 3.45}}, {"line": "Ga 2p3/2", "atom": "Ga4", "which_is": "surface Ga bonded to 3 N, and to Cl of the species", "atoms_like_it_with_itself": 1, "bond_lengths_ang": {"N": [1.82, 1.93, 1.93], "species Cl": [2.39]}, "height_over_the_clean_face's_outermost_heavy_atom_ang": -0.1, "binding_energy_eV": {"r²SCAN": 1122.01, "HSE06": 1121.99, "PBEsol": 1121.91}, "shifts": [{"from": "the substrate's own line", "eV": {"r²SCAN": 0.44, "HSE06": 0.47, "PBEsol": 0.42}, "initial-state_part_in_r²SCAN_eV": 0.34, "final-state_part_in_r²SCAN_eV": 0.1}], "in_r²SCAN": {"bader_charge_without_and_with_the_hole_e": [1.58, 1.89], "correction_for_the_hole's_images_already_included_eV": 3.12}}, {"line": "Ga 2p3/2", "atom": "Ga5", "which_is": "surface Ga bonded to 3 N, and to Cl of the species", "atoms_like_it_with_itself": 1, "bond_lengths_ang": {"N": [1.91, 1.91, 2.0], "species Cl": [2.2]}, "height_over_the_clean_face's_outermost_heavy_atom_ang": 0.0, "binding_energy_eV": {"r²SCAN": 1122.47, "HSE06": 1122.46, "PBEsol": 1122.35}, "shifts": [{"from": "the substrate's own line", "eV": {"r²SCAN": 0.91, "HSE06": 0.95, "PBEsol": 0.86}, "initial-state_part_in_r²SCAN_eV": 0.69, "final-state_part_in_r²SCAN_eV": 0.22}], "in_r²SCAN": {"bader_charge_without_and_with_the_hole_e": [1.63, 1.94], "correction_for_the_hole's_images_already_included_eV": 3.18}}, {"line": "N 1s", "atom": "N6", "which_is": "surface N bonded to 3 Ga, and to Si of the species", "atoms_like_it_with_itself": 1, "bond_lengths_ang": {"Ga": [1.99, 1.99, 2.0], "species Si": [1.74]}, "height_over_the_clean_face's_outermost_heavy_atom_ang": 0.1, "binding_energy_eV": {"r²SCAN": 402.6, "HSE06": 402.63, "PBEsol": 402.81}, "shifts": [{"from": "the substrate's own line", "eV": {"r²SCAN": 0.81, "HSE06": 0.84, "PBEsol": 0.73}, "initial-state_part_in_r²SCAN_eV": 0.44, "final-state_part_in_r²SCAN_eV": 0.37}], "in_r²SCAN": {"bader_charge_without_and_with_the_hole_e": [-1.88, -1.51], "correction_for_the_hole's_images_already_included_eV": 3.2}}], "agreement_of_the_functionals": {"shifts_whose_sign_they_agree_on": 6, "shifts_whose_sign_they_disagree_on": 0, "their_mean_span": "0.07 eV, or 5% of the shifts' mean size"}, "clean_face's_top_atoms'_binding_energies_in_r²SCAN_eV": ["N bonded to 3 Ga, 0.0 Å deep: 400.98", "Ga bonded to 3 N, 0.3 Å deep: 1122.21", "Ga bonded to 4 N, 0.8 Å deep: 1121.22", "N bonded to 4 Ga, 0.9 Å deep: 402.21"], "structure": {"about": "In Å, with z along the outward normal. The atoms with lines are numbered, and the rest of the species and the slab's nearest atoms follow.", "cell_ang": [[10.845, 0.0, 0.0], [-4.937, 9.095, 0.0], [0.0, 0.0, 22.0]], "atoms": ["Si1 0.00 0.00 0.00", "Cl2 -1.04 1.93 0.27", "Cl3 1.35 -2.49 0.31", "Ga4 -1.46 2.68 -1.96", "Ga5 1.10 -2.03 -1.83", "N6 0.15 -0.28 -1.71", "H 1.23 0.38 0.70", "H -0.99 -0.83 0.70", "N -2.32 4.28 -1.88", "N 0.00 -3.31 -2.72", "N 2.77 -1.80 -2.72", "N -2.46 1.22 -2.72", "N 0.32 2.73 -2.72", "Ga -1.58 -0.50 -2.67", "Ga 1.28 1.06 -2.67", "Ga -4.01 4.06 -2.63", "Ga -1.22 5.58 -2.63", "Ga -2.79 1.83 -4.59", "Ga -0.01 3.34 -4.59", "N 2.94 1.23 -1.81", "N -2.63 -1.79 -1.81", "Ga 1.32 4.20 -2.08", "Ga -4.24 1.18 -2.08", "Ga -0.31 -2.74 -4.59", "Ga 2.46 -1.23 -4.59", "Ga 3.80 -0.35 -2.07", "Ga -1.78 -3.38 -2.07", "N -1.23 -1.02 -4.53", "N 1.53 0.47 -4.53", "N -3.73 3.52 -4.56", "N -0.92 5.04 -4.56", "N -1.08 2.00 -5.47"]}, "run_times": ["the ground state of a slab in VASP, in PBEsol and then r²SCAN and then HSE06, with its answer to a field (101 atoms): 1,368 s on 16 vCPUs (AMD EPYC).", "a core hole of a slab in VASP, in PBEsol and then r²SCAN and then HSE06, 6 runs (101 atoms): 835 to 1,359 s each on 16 vCPUs (AMD EPYC, Intel Xeon)."]}